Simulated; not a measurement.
{"formula": "KLiCdO2", "space_group": "C2/m", "property": "electric field gradients and quadrupole couplings", "method": {"name": "r²SCAN", "program": "dft", "known_error": "In our tests on 74 crystals, 83 quadrupole couplings of various elements lay typically 10% from the measured ones, and within 25% four times in five, though small ones can be far off."}, "notes": ["The gradients are for atoms at rest. Vzz is the tensor's principal value of largest size. A coupling is the size of eQVzz/h, for the isotope's tabulated quadrupole moment Q (Stone, IAEA, INDC(NDS)-0833, 2021). A site's number counts its element's sites in the structure's order.", "The remaining notes are on the crystal's structure and ground state.", "The gap of an oxide of Zn, Cd, In or tetravalent Sn in r²SCAN is often half the real one."], "caution": "Some of these results are doubtful; see the notes after them.", "values": {"sites": {"K": {"Vzz_1e21_V_per_m2": 1.68, "asymmetry": 0.19, "isotope": "39K", "quadrupole_coupling_size_MHz": 2.45, "highest_NQR_line_MHz": 1.23}, "Li": {"Vzz_1e21_V_per_m2": -0.101, "asymmetry": 0.63, "Vzz_axis": "along b", "isotope": "7Li", "quadrupole_coupling_size_MHz": 0.098, "highest_NQR_line_MHz": 0.052}, "Cd": {"Vzz_1e21_V_per_m2": 16.3, "asymmetry": 0.26}, "O1": {"Vzz_1e21_V_per_m2": 5.06, "asymmetry": 0.96, "isotope": "17O", "quadrupole_coupling_size_MHz": 3.13, "highest_NQR_line_MHz": 0.833}, "O2": {"Vzz_1e21_V_per_m2": -4.46, "asymmetry": 0.41, "isotope": "17O", "quadrupole_coupling_size_MHz": 2.76, "highest_NQR_line_MHz": 0.803}}}, "structure": {"cell": {"a": 11.584, "b": 3.469, "c": 8.605, "beta": 122.26}, "sites": [["K", "4i", 0.1502, 0, 0.1401], ["Li", "4i", 0.3391, 0, 0.5565], ["Cd", "4i", 0.0585, 0, 0.6978], ["O", "4i", 0.1711, 0, 0.5615], ["O", "4i", 0.4731, 0, 0.1788]], "relaxed_in": "r²SCAN", "starting_structure": "a calculated one, made by putting other elements into a structure from the Materials Project or the Crystallography Open Database and relaxing it with the learned potential PET-OMat"}, "ground_state": {"method": "r²SCAN", "program": "dft", "energy_above_hull_meV_per_atom": 7, "magnetic_order": "none"}, "notes_on_the_results": {"notes": ["Where the asymmetry is near 1, Vzz's sign and axis say little.", "The remaining notes are on the crystal's structure and ground state.", "The crystal lies 7 meV per atom above another structure of this formula, one from Alexandria in space group C2/m too but with its atoms arranged differently."]}, "run_times": {"this_property": ["r²SCAN single point with electric field gradients (10 atoms, 288 k-points): 44 s on 4 vCPUs (Intel Xeon)."]}}